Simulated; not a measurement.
{"formula": "V2P2O7", "space_group": "C2/m", "property": "band gap and magnetic moments under pressure", "method": {"name": "r²SCAN+U (U = 1 eV on V), from cells of slightly less and more volume with the shape and atoms relaxed, at 0 K", "program": "dft", "known_error": "In our tests of r²SCAN on nine mostly stiff crystals without moments, the gap's dE/d ln V was on average 1.0 eV from the measured one and its dE/dP 7 meV per GPa, though a soft crystal's error per GPa can be many times that, and those tests say nothing of a magnet's slopes."}, "notes": ["The remaining notes are on the crystal's structure and ground state.", "In our tests on oxides, the gap in r²SCAN with a U missed measured ones by 0.5 eV on average, and was about as often too wide as too narrow.", "r²SCAN+U can choose the wrong magnetic order, or give one to a crystal that really has none."], "caution": "Some of these results are doubtful; see the notes after them.", "values": {"gap_slope_with_pressure_meV_per_GPa": 1.4, "gap_slope_with_log_volume_eV": -0.19, "least_direct_gap_slope_with_log_volume_eV": -0.22, "log_moment_slope_with_log_volume": 0.09, "hydrostatic_bulk_modulus_GPa": 133}, "structure": {"cell": {"a": 6.56, "b": 8.458, "c": 4.532, "beta": 100.98}, "sites": [["V", "4g", 0, 0.3149, 0], ["P", "4i", 0.2193, 0, 0.4102], ["O", "2c", 0, 0, 0.5], ["O", "4i", 0.3698, 0, 0.711], ["O", "8j", 0.2316, 0.1503, 0.229]], "relaxed_in": "r²SCAN+U (U = 1 eV on V)", "starting_structure": "a calculated one from the Alexandria database"}, "ground_state": {"method": "r²SCAN+U", "program": "dft", "energy_above_hull_meV_per_atom": 23, "band_gap_eV": 3.31, "magnetic_order": "antiferromagnetic"}, "notes_on_the_results": {"notes": ["With 2% less and more volume (steps of 0.02 in ln V), and the shape and atoms relaxed, in the same magnetic order, the pressure changes by +2.78 and −2.54 GPa, which is a bulk modulus of 133 GPa. Each 1% of volume changes a by 0.27%, b by 0.47% and c by 0.29%, and the angles too.", "The r²SCAN+U gap changes by +3 meV when squeezed and by −5 meV when stretched, so dE/d ln V is −0.19 eV and dE/dP is 1.4 meV per GPa.", "The least direct gap changes by +3 meV when squeezed and by −6 meV when stretched, so its dE/d ln V is −0.22 eV and its dE/dP is 1.7 meV per GPa. The two sides differ, so that slope is rough.", "The integral of the spin density's size, which is 0.54 μB per atom, changes by −0.18% when squeezed and by +0.18% when stretched, so d ln m/d ln V is 0.09.", "A slope of under 1 eV in the volume is within the method's error, so even its sign is unsure.", "The remaining notes are on the crystal's structure and ground state.", "Another structure of this formula, one from the Materials Project in space group P2_1/c, lies 7 meV per atom below the crystal."]}, "run_times": {"this_property": ["r²SCAN+U relaxation in a fixed cell, 7 runs (22 atoms, 144 k-points, spin-polarised): from 15 s (1 step) to 34 s (5 steps) on 16 vCPUs (AMD EPYC), summing to 2.5 min.", "r²SCAN+U single point with band energies, 3 runs (22 atoms, 144 k-points, bands at 52 k-points, spin-polarised): 11 to 21 s each on 16 vCPUs (AMD EPYC), summing to 51 s.", "Together these used 54 vCPU-minutes."]}}